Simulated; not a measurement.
{"step": "CNH2* → CNH* + H*", "face": "C54-TiSi₂(131)", "about": "Part of a network of reactions for the thermal atomic layer deposition of TiSi2 on itself. The slab was cut from the crystal at rev-vdW-DF2's lattice (a = 4.805, b = 8.267, c = 8.541 Å), and is 7.5 Å thick, with its lowest 50% of atoms held and Si and Ti outermost. In rev-vdW-DF2 its surface energy is 10% above that of the lowest face that was tried, (111), at chemical potentials midway between those of the film's equilibria with its two neighbouring solids. In rev-vdW-DF2's tests of this slab with Cl, CO and an adatom, a finer k-mesh than the energies' moved an energy of adsorption by up to 0.01 eV (0.8%), a wider cell (where the site was the same) by 0.008 eV (0.5%), and more held layers by 0.01 eV (0.7%), where the percentages are of those energies' mean size. By rev-vdW-DF2's static energies this ending would take up more Si even at the film's Si-poor limit, so a lone fragment here binds to a face that would probably be partly covered. The film is taken to be this form of the crystal, though it may grow in another, or be amorphous.", "method": "Plane-wave PAW DFT in our DFT code. rev-vdW-DF2 made the structures and vibrations, from starts that learned potentials proposed, and r²SCAN+rVV10, optB88-vdW and RPBE are single points on those structures. optB88-vdW is close kin to rev-vdW-DF2, so their agreement shows little, and RPBE has no dispersion, so it binds large fragments too weakly. A star marks what is adsorbed. Each fragment is alone in its cell on a clean face, where a film that grows is crowded and rough. Energies are electronic, with no zero-point energy unless they say so. The slab is Ti24Si48, with its lowest 36 atoms held, in a cell of 1.11 nm² by 22.5 Å, with a dipole correction. Its k-mesh is 2×2 shifted for structures and 3×3 shifted for energies, which are extrapolated from a Gaussian smearing of 0.2 eV. Each energy had a search for lower electronic states. rev-vdW-DF2's also tested for a magnet, and the other methods have spin only where it found one. Wavenumbers are with the slab held still, so by the reduced mass the stretch of a bond to one of its atoms is too low, by up to about half where that atom is much the lighter. Reactants and products are each at their lowest found, and apart, from runs that aren't among those timed here. Atoms count as bonded within 1.22 times the sum of their covalent radii plus 0.1 Å, and hollows of different stacking aren't told apart.", "search": "The learned potential PET-MAD began 18 scans and 40 guesses with the bonds half made, and refined the lowest, which it also tried at 24 other places. Another learned potential climbed from 32 copies of the lowest tops. DFT tried 4 of the lowest paths, and a lower one may exist. Moves between sites and conformers are taken to be faster than the step. One calculator jumped between all these structures, which is the likely cause of any warning on its trajectory's energy.", "known_errors": ["Against 15 barriers of small molecules on Ru, Rh, Ir and NiAl, derived from measurements (three are those of functionals that match molecular beams, one of them RPBE), the mean absolute error was 0.41 eV (46% of the mean size) in rev-vdW-DF2, 0.50 (55%) in r²SCAN+rVV10, 0.35 (39%) in optB88-vdW and 0.16 (18%) in RPBE. On average rev-vdW-DF2 put the 7 from the gas 0.56 eV (77%) too low, the 5 splittings on the surface 0.29 eV (31%) too low and the 3 recombinations 0.28 eV (22%) too high. In rev-vdW-DF2, 29 differences between them of over 0.2 eV (0.87 on average) were 58% off, and 86% had the right sign. So rev-vdW-DF2 missed our pass mark (0.2 eV and 25%, with differences under 50% off and 85% right in sign). RPBE met it. Trends between faces are barely tested. No measured case had a halogen, a precursor or a large ligand, or was on Mo or a silicide.", "A random 162 steps were searched again on PET-MAD alone, about three times as hard and from another seed. In rev-vdW-DF2 its top was over 0.1 eV lower (about 14% of a typical barrier) in 24, and that much higher in 11. Only 10 of the lower ones were converged saddles that lead to the products, and those were at most 0.5 eV lower.", "As a test of the program alone, VASP made r²SCAN+rVV10 single points on the same structures for 1099 steps of smaller fragments without spin. Its barriers differed from our DFT code's by a mean 0.004 eV (0.6% of their mean size), and by at most 0.03."], "outcome": "The top is a saddle that was converged on DFT's forces, with a negative curvature along its mode. DFT relaxations from its two sides gave the structures before and after it. Those could stop at 0.05 eV/Å, so either may be a shelf and no true minimum.", "top_above_the_reactants_eV": {"rev-vdW-DF2": 1.25, "r²SCAN+rVV10": 1.34, "optB88-vdW": 1.29, "RPBE": 1.32, "range": "0.09 eV, 7% of their mean size (0.09 eV without RPBE)"}, "reaction_energy_eV": {"rev-vdW-DF2": 0.18, "r²SCAN+rVV10": 0.28, "optB88-vdW": 0.13, "RPBE": 0.33, "range": "0.20 eV, 87% of their mean size (0.15 eV without RPBE)", "signs": "agree"}, "rates": {"about": "By transition-state theory, at kT/h over the highest in free energy of the top and the two sides, with no tunnelling, diffusion or count of equivalent paths. Where two fragments meet, a constant is per site, and is to be multiplied by both coverages. The adsorbate's atoms vibrate harmonically on a rigid slab, with imaginary modes and those under 50 cm⁻¹ raised to that, which understates the entropy of what is loosely bound.", "°C": [200, 300, 400], "forward": {"rev-vdW-DF2_zero_point_change_to_the_top_eV": -0.21, "rev-vdW-DF2_prefactor_over_the_top_at_300_°C_per_s": "8.2e+12", "log10_rate_constant_per_s": {"rev-vdW-DF2": [1.7, 3.7, 5.2], "r²SCAN+rVV10": [0.7, 2.9, 4.5], "optB88-vdW": [1.3, 3.4, 4.9], "RPBE": [1.0, 3.1, 4.6], "range": [1.0, 0.8, 0.7], "range_without_RPBE": [1.0, 0.8, 0.7]}}, "backward": {"rev-vdW-DF2_zero_point_change_to_the_top_eV": -0.03, "rev-vdW-DF2_prefactor_over_the_top_at_300_°C_per_s": "1.2e+13", "log10_rate_constant_per_s": {"rev-vdW-DF2": [1.9, 3.9, 5.3], "r²SCAN+rVV10": [2.0, 4.0, 5.4], "optB88-vdW": [1.0, 3.2, 4.7], "RPBE": [2.8, 4.6, 5.9], "range": [1.8, 1.4, 1.2], "range_without_RPBE": [1.0, 0.8, 0.7]}}}, "in_rev-vdW-DF2": {"apart": {"CNH2*": "C to 1 Si and 2 Ti; N to 1 Ti", "CNH*": "C to 2 Si and 2 Ti; N to 2 Ti", "H*": "H to 2 Ti"}, "along_the_path": {"before": {"eV_against_the_top_on_the_structures_mesh": -1.24, "parting_N2–H3_Å": 1.02, "bonded": "C to 1 Si and 2 Ti; N to 1 Ti"}, "top": {"eV_against_the_top_on_the_structures_mesh": 0.0, "parting_N2–H3_Å": 1.4, "bonded": "C to 1 Si and 2 Ti; N to 1 Ti; H to 1 Ti"}, "after": {"eV_against_the_top_on_the_structures_mesh": -0.72, "parting_N2–H3_Å": 2.46, "bonded": "C to 1 Si and 2 Ti; N to 1 Ti; H to 1 Si and 1 Ti"}}, "at_the_top": {"bonds_to_the_slab_Å": {"C1–Si(s)": [1.96], "C1–Ti(s)": [2.01, 2.27], "N2–Ti(s)": [2.04], "H3–Ti(s)": [1.89]}, "own_bonds_Å": {"C1–N2": 1.38, "N2–H4": 1.02}, "bader_charge_e": -1.43, "bader_charges_e": {"C1": -0.71, "N2": -1.13, "H3": 0.0, "H4": 0.41}, "work_function_eV": {"clean": 4.38, "with_it": 4.15}, "d_band_centre_of_the_bonded_atoms_when_clean_eV": 1.09, "largest_move_of_a_slab_atom_Å": 0.28, "wavenumbers_cm-1": "1262i 236 314 375 436 455 588 914 1064 1199 1424 3394", "structure_Å": "C1 0.00 0.00 1.01; N2 -0.42 1.07 1.76; H3 0.10 2.22 1.15; H4 -0.12 1.21 2.73; Ti(s) -0.25 -1.29 -0.51; Ti(s) -1.24 1.60 -0.02; Si(s) 1.61 0.36 -0.04"}}, "run_times": ["a search for a fragment's poses with the learned potential PET-MAD (76 atoms): 171 s on 16 vCPUs (AMD EPYC).", "a search for a step's saddles with the learned potential PET-MAD (76 atoms): 402 s on 16 vCPUs (AMD EPYC).", "rev-vdW-DF2 search for a saddle and its ends in our DFT code, with the learned potential PET-MAD choosing the steps, 2 runs (76 atoms): 222 to 515 s each on 16 vCPUs (AMD EPYC).", "rev-vdW-DF2 relaxation of a slab in our DFT code (72 atoms): 31 s on 16 vCPUs (AMD EPYC).", "rev-vdW-DF2 single point on a slab in our DFT code, with a search for lower electronic states, 3 runs (72 to 76 atoms): 17 to 373 s each on 16 vCPUs (AMD EPYC, Intel Xeon).", "r²SCAN+rVV10 single point on a slab in our DFT code, with a search for lower electronic states, 2 runs (72 to 76 atoms): 97 to 118 s each on 16 vCPUs (AMD EPYC, Intel Xeon).", "optB88-vdW single point on a slab in our DFT code, with a search for lower electronic states, 2 runs (72 to 76 atoms): 41 to 69 s each on 16 vCPUs (AMD EPYC, Intel Xeon).", "RPBE single point on a slab in our DFT code, with a search for lower electronic states, 2 runs (72 to 76 atoms): 21 to 38 s each on 16 vCPUs (Intel Xeon).", "searches for saddles and their ends with a learned potential, and not DFT (76 atoms): 19 s on one shared H100.", "rev-vdW-DF2 force constants of an adsorbate by finite differences in our DFT code (76 atoms): 467 s on 16 vCPUs (Intel Xeon)."]}